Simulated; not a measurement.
{"formula": "K2V3O8", "space_group": "P4bm", "property": "Bader charges", "method": {"name": "r²SCAN+U (U = 1 eV on V), with Bader's analysis of the density", "program": "our DFT code", "known_error": "In our tests on over 100 crystals, our DFT code's and VASP's mean charges of an element differed by 0.01 e in the median, and by about 0.3 e at most, in perchlorates, where our DFT code's match a calculation with all the electrons."}, "notes": ["Sites are numbered by element in the order of the structure's list, and are given only where an element's atoms differ by 0.05 e or more.", "A Bader charge is not an oxidation state: in a salt it's usually smaller, and in an alloy it also counts how the atoms share the space.", "Our own script averages the atoms' charges, and gives any maximum of the density on a bond between two like atoms of a non-metal or metalloid to those atoms.", "The remaining notes are on the crystal's structure and ground state.", "r²SCAN+U can choose the wrong magnetic order, or give one to a crystal that really has none.", "A U can give moments to a compound with one d electron that really has none, as it does the metal SrVO₃, and VO₂, whose ions really pair."], "caution": "The crystal's structure or ground state is in some doubt; see the notes after the results.", "structure": {"cell": {"a": 8.872, "c": 5.282}, "sites": [["K", "4c", 0.1691, 0.6691, 0], ["V", "2a", 0, 0, 0.461], ["V", "4c", 0.3659, 0.8659, 0.4685], ["O", "2a", 0, 0, 0.7639], ["O", "2b", 0.5, 0, 0.3465], ["O", "4c", 0.3693, 0.8693, 0.7777], ["O", "8d", 0.0866, 0.1921, 0.3533]], "relaxed_in": "r²SCAN+U (U = 1 eV on V)", "starting_structure": "a calculated one from the Materials Project"}, "values": {"mean_charges_e": {"K": 0.89, "V": 2.22, "O": -1.06}, "charges_of_unlike_sites_e": {"V1": 2.15, "V2": 2.26, "O1": -0.89, "O2": -1.17, "O3": -0.99, "O4": -1.11}, "mean_basin_volumes_Å3": {"K": 20.6, "V": 7.9, "O": 17.9}}, "ground_state": {"method": "r²SCAN+U", "program": "our DFT code", "energy_above_hull_meV_per_atom": 0, "magnetic_order": "ferromagnetic", "kind_of_order_is_decided_in_this_method": false}, "notes_on_the_results": {"notes": ["The remaining notes are on the crystal's structure and ground state.", "The magnetic order is undecided, since the lowest states are too close to rank with confidence."]}, "run_times": {"this_property": ["Our DFT code, r²SCAN+U single point with Bader charges (26 atoms, 128 k-points, spin-polarised): 70 s on 16 vCPUs (AMD EPYC)."]}}